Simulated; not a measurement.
{"formula": "MgCr3Am4O12", "space_group": "P-1", "property": "Bader charges", "method": {"name": "r²SCAN+U (U = 1 eV on Cr), with Bader's analysis of the density", "program": "our DFT code", "known_error": "In our tests on over 100 crystals, our DFT code's and VASP's mean charges of an element differed by 0.01 e in the median, and by about 0.3 e at most, in perchlorates, where our DFT code's match a calculation with all the electrons."}, "notes": ["Sites are numbered by element in the order of the structure's list, and are given only where an element's atoms differ by 0.05 e or more.", "A Bader charge is not an oxidation state: in a salt it's usually smaller, and in an alloy it also counts how the atoms share the space.", "Our own script averages the atoms' charges, and gives any maximum of the density on a bond between two like atoms of a non-metal or metalloid to those atoms.", "Electrons between the atoms, as in an electride, count as an atom's unless the density has a maximum there.", "The values leave out spin–orbit coupling.", "The remaining notes are on the crystal's structure and ground state.", "Nearly all the compounds of Am from which the hull is built are copies of like elements' compounds, so a missing competing phase is likelier than usual.", "A partly filled 5f shell has several states in r²SCAN, and a calculation can end in one that is up to 0.1 eV per atom above the lowest, with another gap and another ranking of the magnetic orders. In our tests against measurement, r²SCAN bound trivalent americium too weakly, by about 0.8 eV for each Am atom, and tetravalent by 0.4. So it can make americium divalent where it really isn't.", "The ground state's moments on americium are the spins alone, without the orbital moments that spin–orbit coupling brings. In trivalent americium, the usual kind, the orbital moment cancels the spin, so americium may really have no moment.", "r²SCAN puts the filled 5f levels of americium too high and the empty ones too low, which can close a gap, and then makes its magnetic order unreliable.", "r²SCAN+U can choose the wrong magnetic order, or give one to a crystal that really has none."], "caution": "The crystal's structure or ground state is in some doubt; see the notes after the results.", "structure": {"cell": {"a": 5.418, "b": 5.474, "c": 7.707, "alpha": 90.16, "beta": 89.98, "gamma": 90.04}, "sites": [["Mg", "1a", 0, 0, 0], ["Cr", "1b", 0, 0, 0.5], ["Cr", "1e", 0.5, 0.5, 0], ["Cr", "1h", 0.5, 0.5, 0.5], ["Am", "2i", 0.002, 0.4625, 0.7533], ["Am", "2i", 0.502, 0.966, 0.7531], ["O", "2i", 0.0745, 0.977, 0.2542], ["O", "2i", 0.1916, 0.6923, 0.5356], ["O", "2i", 0.1913, 0.6791, 0.9674], ["O", "2i", 0.3078, 0.1928, 0.5363], ["O", "2i", 0.3208, 0.1914, 0.9681], ["O", "2i", 0.4271, 0.4793, 0.2504]], "relaxed_in": "r²SCAN+U (U = 1 eV on Cr)", "starting_structure": "a guess, made by putting other elements into another crystal's structure, with its cell estimated from like compounds, by learned potentials and a fit to DFT's volumes"}, "values": {"mean_charges_e": {"Mg": 1.75, "Cr": 1.87, "Am": 2.13, "O": -1.32}, "charges_of_unlike_sites_e": {"O1": -1.37, "O2": -1.29, "O3": -1.33, "O4": -1.29, "O5": -1.34, "O6": -1.31}, "mean_basin_volumes_Å3": {"Mg": 4.2, "Cr": 7.3, "Am": 16.4, "O": 11.4}}, "ground_state": {"method": "r²SCAN+U", "program": "our DFT code", "energy_above_hull_meV_per_atom": 25, "magnetic_order": "ferrimagnetic"}, "notes_on_the_results": {"notes": ["The remaining notes are on the crystal's structure and ground state.", "The crystal comes out as a metal with its U, which suits insulators: a U favours moments, and an order of charges or orbitals that would open a gap can be missed.", "Spin–orbit coupling takes the ground state's density of states at the Fermi level from 0.30 to 0.50 per eV per atom. So large a change may come from a sharp peak, and is then unreliable."]}, "run_times": {"this_property": ["Our DFT code, r²SCAN+U single point with Bader charges (20 atoms, 392 k-points, spin-polarised): 6.0 min on 16 vCPUs (Intel Xeon)."]}}